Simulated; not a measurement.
{"formula": "Na2SnSe3", "space_group": "C2/m", "property": "orbital make-up of the electronic states", "method": {"name": "r²SCAN+rVV10, with Löwdin's projections of the states", "program": "our DFT code", "known_error": "In our tests on 61 crystals, our DFT code and VASP agreed within 0.05 eV on a centre and 1 point on a share nine times in ten, but another choice of orbitals often changes a share by 10 to 60% of itself, and typically moves a centre by 0.1 eV, or by 0.3 for an early metal's d and 0.7 for a metal's p."}, "notes": ["Our DFT code projects the states on free atoms' orbitals, made orthogonal by Löwdin's method, and our own script averages over energy, so counts and shares are approximate.", "A shell's centre is the mean energy of the middle 80% of its filled states, over all its element's atoms, and its marks are the means around their 10% and 90% points. Its count includes its share of the bonds, so a formally empty shell has one too.", "Energies are from the valence-band top, and states are counted down to −17 eV. A shell may have gaps between its marks, so its centre is a mean and needn't be a level. Weight in a distant band can pull a mark far out, and the centre too.", "The shares of the highest filled and the lowest empty state are means over any states that are degenerate with them. Those within 0.3 eV can differ, since a flatter band nearby can outweigh that state.", "The rest of the states lies in shells that aren't named, such as most elements' outer s, or in no orbital, as between the atoms. At the lowest empty state it is so large that the named shells are a poor description. Most metals' empty p shells aren't projected on, so their neighbours' counts and shares take in part of that weight.", "These states are calculated without spin–orbit coupling, which would split Se 4p and Sn 5p.", "The remaining notes are on the crystal's structure and ground state.", "The gap in r²SCAN+rVV10 is typically 20 to 30% too narrow, by our tests."], "values": {"filled_shells": {"Sn 5s": {"electrons_per_atom": 1.2, "centre_eV": -7.21, "lower_mark_eV": -12.8, "upper_mark_eV": -5.7}, "Sn 5p": {"electrons_per_atom": 2.0, "centre_eV": null, "lower_mark_eV": null, "upper_mark_eV": -1.7}, "Se 4p": {"electrons_per_atom": 4.8, "centre_eV": -1.53, "lower_mark_eV": -4.1, "upper_mark_eV": -0.3}}, "shares_within_0.3_eV_of_the_valence_band_top_percent": {"Se 4p": 98, "Sn 5p": 1, "the rest": 2}, "shares_within_0.3_eV_of_the_conduction_band_bottom_percent": {"Se 4p": 53, "Sn 5s": 32, "Sn 5p": 1, "the rest": 15}, "shares_of_the_highest_filled_state_percent": {"Se 4p": 98, "the rest": 1}, "shares_of_the_lowest_empty_state_percent": {"Se 4p": 35, "Sn 5s": 25, "the rest": 40}}, "structure": {"cell": {"a": 6.952, "b": 12.053, "c": 7.275, "beta": 108.67}, "sites": [["Na", "2a", 0, 0, 0], ["Na", "2d", 0, 0.5, 0.5], ["Na", "4g", 0, 0.3419, 0], ["Sn", "4h", 0, 0.1681, 0.5], ["Se", "4i", 0.2156, 0, 0.7238], ["Se", "8j", 0.2433, 0.1803, 0.2742]], "relaxed_in": "r²SCAN+rVV10", "starting_structure": "a calculated one from the Alexandria database"}, "ground_state": {"method": "r²SCAN+rVV10", "program": "our DFT code", "energy_above_hull_meV_per_atom": 0, "magnetic_order": "none"}, "notes_on_the_results": {"notes": ["Part of Sn 5p lies far down, among the s bands, which pull its lower mark down to −12.1 eV, and can pull its centre too, which comes out at −4.87 eV, so neither is given as a value."]}, "run_times": {"this_property": ["Our DFT code, r²SCAN+rVV10 single point with density of states (12 atoms, 100 k-points, 800-point k-mesh for the density of states): 36 s on 16 vCPUs (Intel Xeon)."]}}